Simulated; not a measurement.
{"formula": "Hf2Pt3Au3", "space_group": "R32", "property": "Bader charges", "method": {"name": "r²SCAN, with Bader's analysis of the density", "program": "our DFT code", "known_error": "In our tests on over 100 crystals, our DFT code's and VASP's mean charges of an element differed by 0.01 e in the median, and by about 0.3 e at most, in perchlorates, where our DFT code's match a calculation with all the electrons."}, "notes": ["A Bader charge is not an oxidation state: in a salt it's usually smaller, and in an alloy it also counts how the atoms share the space.", "Our own script averages the atoms' charges, and gives any maximum of the density on a bond between two like atoms of a non-metal or metalloid to those atoms.", "Electrons between the atoms, as in an electride, count as an atom's unless the density has a maximum there.", "The values leave out spin–orbit coupling."], "structure": {"cell": {"a": 7.65, "c": 8.261}, "sites": [["Hf", "6c", 0, 0, 0.2198], ["Pt", "9d", 0.2923, 0, 0], ["Au", "9e", 0.7474, 0, 0.5]], "relaxed_in": "r²SCAN", "starting_structure": "a calculated one from the Alexandria database"}, "values": {"mean_charges_e": {"Hf": 1.96, "Pt": -0.83, "Au": -0.48}, "mean_basin_volumes_Å3": {"Hf": 12.6, "Pt": 19.3, "Au": 18.8}}, "ground_state": {"method": "r²SCAN", "program": "our DFT code", "energy_above_hull_meV_per_atom": 79, "magnetic_order": "none"}, "run_times": {"this_property": ["Our DFT code, r²SCAN single point with Bader charges (8 atoms, 686 k-points): 78 s on 4 vCPUs (Intel Xeon)."]}}